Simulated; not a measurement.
{"formula": "(NH4)4(CO3)(HCO3)2·H2O", "space_group": "Fmm2", "property": "effective masses", "method": {"name": "r²SCAN+rVV10 without spin–orbit coupling or phonons, as the bare bands' conductivity masses, averaged over each edge's carriers at 300 K", "program": "The DFT code and BoltzTraP2 26.3.1"}, "notes": ["A carrier's mass is the harmonic mean over directions.", "The distance to the next band is the least at one k-point, among the states within 0.1 eV of the edge.", "Values are capped at 50 mₑ. A heavier mass is only rough, and the interpolation's noise can make it far too light.", "Coordinates of k are in the reciprocal axes of the conventional cell.", "The remaining notes are on the crystal's structure and ground state.", "In a crystal of molecules, the gap in r²SCAN+rVV10 was typically 35 to 45% narrower than by G₀W₀ in our tests."], "caution": "Some of these results are doubtful; see the notes after them.", "structure": {"cell": {"a": 6.931, "b": 15.744, "c": 10.498}, "sites": [["C", "4a", 0, 0, 0], ["C", "8c", 0, 0.2244, 0.4851], ["H", "8c", 0, 0.0501, 0.455], ["H", "8c", 0, 0.1545, 0.0142], ["H", "16e", 0.163, 0.1696, 0.2842], ["H", "16e", 0.1579, 0.076, 0.2068], ["H", "16e", 0.1655, 0.1452, 0.6739], ["H", "16e", 0.169, 0.0959, 0.8174], ["O", "4a", 0, 0, 0.1228], ["O", "4a", 0, 0, 0.4001], ["O", "8c", 0, 0.0705, 0.9385], ["O", "8c", 0, 0.1518, 0.537], ["O", "8c", 0, 0.2095, 0.0653], ["O", "8c", 0, 0.2387, 0.3668], ["N", "16e", 0.2472, 0.1217, 0.2454]], "relaxed_in": "r²SCAN+rVV10", "starting_structure": "a measured one from the Crystallography Open Database"}, "values": {"electron_mass_mₑ": 0.65, "electron_masses_by_direction_mₑ": {"along b": 0.62, "along c": 0.63, "along a": 0.7}, "electron_density_of_states_mass_mₑ": 0.64, "effective_density_of_conduction_states_at_300_K_per_cm3": 1.3e+19, "conduction_bottom_at": "Γ", "distance_to_the_next_conduction_band_eV": 1.08, "hole_mass_mₑ": 11, "hole_masses_by_direction_mₑ": {"along b": 4.4, "along a": 26, "along c": "over 50"}, "hole_density_of_states_mass_mₑ": 14, "effective_density_of_valence_states_at_300_K_per_cm3": 1.3e+21, "valence_top_at": "near k = (0, 0, 0.51)", "distance_to_the_next_valence_band_eV": 0.19}, "ground_state": {"method": "r²SCAN+rVV10", "program": "dft", "energy_above_hull_meV_per_atom": 0, "magnetic_order": "none"}, "notes_on_the_results": {"notes": ["The valence band comes within 0.02 eV of its top at Γ too.", "Holes, whose edge lies at a point near k = (0, 0, 0.51): 4.44 mₑ along b, 25.5 along a and 350 along c, with a harmonic mean of 11.2. Their band comes within 0.02 eV of that edge at Γ, where the gap counts as direct. Their density-of-states mass, with all bands and valleys, is 14.2 mₑ. At the edge's own wavevector, the next band lies 0.39 eV lower. Among the states within 0.1 eV of the edge, that vertical distance falls to about 0.19 eV."], "on_the_method": {"known_error": "We have no test on crystals of molecules or on bands as narrow as its holes', whose masses depend strongly on the functional, and whose real carriers often hop as small polarons."}}, "run_times": {"this_property": ["r²SCAN+rVV10 single point with band energies, 5 runs (37 atoms, 45 k-points): from 13 s (bands at 42 k-points) to 42 s (bands at 320 k-points) on 16 vCPUs (AMD EPYC), summing to 2.0 min.", "r²SCAN+rVV10 single point with band energies (37 atoms, 45 k-points, bands at 1 k-point): 10 s on 4 vCPUs (AMD EPYC).", "BoltzTraP2, band interpolation and Boltzmann transport (37 atoms, 4 bands, 267 irreducible k-points): 4 s on 4 vCPUs (Intel Xeon).", "Together these used 33 vCPU-minutes."]}}